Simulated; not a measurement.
{"formula": "PdPtF5", "space_group": "C2/c", "property": "magnetic moments under pressure", "method": {"name": "r²SCAN, from cells of slightly less and more volume with the shape and atoms relaxed, at 0 K", "program": "dft", "known_error": "In our tests of r²SCAN on three strongly magnetic metals, the net moment's fall with pressure was within 12% of the measured one in two of them, but three times too small in YFe₂, and in 29 crystals whose d ln m/d ln V was 1 or more, another meta-GGA found no magnetic order in half, and typically differed by a factor of two in the rest."}, "notes": ["The values leave out spin–orbit coupling.", "The remaining notes are on the crystal's structure and ground state.", "A non-collinear magnetic order, of which none was calculated, may be lower.", "Without a U, r²SCAN can turn an insulating oxide or halide with moments into a metal.", "r²SCAN can give a metal moments that are too large, or that the real one lacks, and can choose the wrong order."], "caution": "Some of these results are doubtful; see the notes after them.", "values": {"log_moment_slope_with_log_volume": -0.05, "hydrostatic_bulk_modulus_GPa": 49.7}, "structure": {"cell": {"a": 7.783, "b": 11.347, "c": 5.342, "beta": 109.68}, "sites": [["Pd", "4c", 0.25, 0.25, 0], ["Pt", "4e", 0, 0.0238, 0.25], ["F", "4e", 0, 0.7034, 0.25], ["F", "8f", 0.1803, 0.1486, 0.3019], ["F", "8f", 0.2052, 0.0871, 0.8084]], "relaxed_in": "r²SCAN", "starting_structure": "a calculated one from the Alexandria database"}, "ground_state": {"method": "r²SCAN", "program": "dft", "energy_above_hull_meV_per_atom": 107, "magnetic_order": "antiferromagnetic"}, "notes_on_the_results": {"notes": ["With 2% less and more volume (steps of 0.02 in ln V), and the shape and atoms relaxed, in the same magnetic order, the pressure changes by +1.02 and −0.96 GPa, which is a bulk modulus of 49.7 GPa. Each 1% of volume changes a by 0.34%, b by 0.32% and c by 0.43%, and the angles too.", "The integral of the spin density's size, which is 0.22 μB per atom, changes by +0.13% when squeezed and by −0.06% when stretched, so d ln m/d ln V is −0.05.", "Its elastic constants didn't settle whether the structure is mechanically stable, and these results are for it with its symmetry kept."]}, "run_times": {"this_property": ["r²SCAN relaxation in a fixed cell, 7 runs (28 atoms, 210 k-points, spin-polarised): from 1.9 min (1 step) to 6.2 min (6 steps) on 16 vCPUs (Intel Xeon), summing to 31 min."]}}